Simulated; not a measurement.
{"formula": "CuCrO2", "space_group": "C2/m", "property": "effective masses", "method": {"name": "r²SCAN+U without spin–orbit coupling or phonons, as the bare bands' conductivity masses, averaged over each edge's carriers at 300 K", "program": "The DFT code and BoltzTraP2 26.3.1"}, "notes": ["A carrier's mass is the harmonic mean over directions.", "The distance to the next band is the least at one k-point, among the states within 0.1 eV of the edge.", "The moments are held in their order, which a real crystal may have lost at 300 K. Another order, even of nearly the same energy, can halve or double a heavy mass.", "These masses can depend strongly on the U, and with the same U two codes differed by a quarter in one of our tests. Real carriers in such a crystal may hop as small polarons, which are left out.", "The remaining notes are on the crystal's structure and ground state.", "In our tests on oxides, the gap in r²SCAN with a U missed measured ones by 0.5 eV on average, and was about as often too wide as too narrow.", "r²SCAN+U can choose the wrong magnetic order, or give one to a crystal that really has none."], "caution": "Some of these results are doubtful; see the notes after them.", "values": {"electron_mass_mₑ": 0.98, "electron_masses_by_direction_mₑ": {"at 9° from [10−1]": 0.72, "along [101]": 1.0, "along b": 1.4}, "electron_density_of_states_mass_mₑ": 1.6, "effective_density_of_conduction_states_at_300_K_per_cm3": 5.2e+19, "distance_to_the_next_conduction_band_of_its_spin_eV": 0.55, "hole_mass_mₑ": 3.3, "hole_masses_by_direction_mₑ": {"along b": 2.1, "at 6° from a": 2.7, "at 6° from the normal to the ab plane": 16}, "hole_density_of_states_mass_mₑ": 9.5, "effective_density_of_valence_states_at_300_K_per_cm3": 7.4e+20, "distance_to_the_next_valence_band_of_its_spin_eV": 0.0}, "structure": {"cell": {"a": 5.118, "b": 2.989, "c": 5.939, "beta": 106.38}, "sites": [["Cu", "2a", 0, 0, 0], ["Cr", "2d", 0, 0.5, 0.5], ["O", "4i", 0.1065, 0, 0.3223]], "relaxed_in": "r²SCAN+U (U = 1 eV on Cr)", "starting_structure": "a calculated one from the Open Quantum Materials Database"}, "ground_state": {"method": "r²SCAN+U", "program": "dft", "energy_above_hull_meV_per_atom": 0, "magnetic_order": "antiferromagnetic"}, "notes_on_the_results": {"notes": ["The magnetic cell is twice as large as the crystal's primitive cell. That folds the bands, so the next band can be the same one, brought from another wavevector.", "The remaining notes are on the crystal's structure and ground state.", "The crystal's structure is within 0.1 Å of space group R-3m."], "on_the_method": {"known_error": "We have no test on magnets or on bands as narrow as its holes', whose masses depend strongly on the functional and the U, and whose real carriers often hop as small polarons."}}, "run_times": {"this_property": ["r²SCAN+U single point with band energies, 5 runs (8 atoms, 640 k-points, spin-polarised): from 12 s to 16 s (both of those: bands at 320 k-points) on 16 vCPUs (AMD EPYC), summing to 69 s.", "BoltzTraP2, band interpolation and Boltzmann transport (8 atoms, 6 bands, 679 irreducible k-points): 15 s on 4 vCPUs (AMD EPYC).", "Together these used 19 vCPU-minutes."]}}